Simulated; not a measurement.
{"formula": "ErBiW2O9", "space_group": "Pnma", "property": "relaxed structure and ground state", "method": {"name": "PBEsol", "program": "our DFT code", "in_general": "The crystal is relaxed with density functional theory in our DFT code, a plane-wave PAW code, using PBEsol, a GGA functional, with spin. DFT starts from a learned potential's guess (PET-MAD or PET-OMat) where that lies near the starting structure, and from the starting structure too where the guess goes far. A few collinear magnetic orders are tried wherever a moment survives, and the relaxation keeps the starting symmetry unless such an order lowers it. All this is at 0 K, for perfectly ordered crystals, without zero-point energy, spin–orbit coupling, a Hubbard U or long-range dispersion forces.", "caveats": ["Holding 4f in the core can leave false steps in formation energy against La and Lu, which keep it in the valence. We haven't measured them in PBEsol. A frozen 4f shell overstates the lanthanides' contraction. In our r²SCAN tests against measured cells, insulators' volumes were typically 2% too large with Pr or Nd and 1 to 2% too small with Dy to Tm, against 0.5% too large with Y, La or Lu.", "Spin–orbit coupling, which is left out, may narrow this gap. In our tests on 266 insulators with bismuth, pooled over methods from PBE and r²SCAN to hybrids and G₀W₀, it took 0.45 eV off the gap in the median, and up to 1.7.", "Our PAW files hold the 4f electrons of Er in the core, as those of a trivalent ion, so its 4f moments and levels are left out unless a method treats that shell by name."]}, "notes": ["Er is calculated as trivalent, with its 4f electrons held in the core, so their moment and levels are left out. Its PAW file is pslibrary's, regenerated by Quantum ESPRESSO 7.5's atomic code with an added f projector that was set by agreement with VASP.", "Holding 4f in the core can leave false steps in formation energy against La and Lu, which keep it in the valence. We haven't measured them in PBEsol. A frozen 4f shell overstates the lanthanides' contraction. In our r²SCAN tests against measured cells, insulators' volumes were typically 2% too large with Pr or Nd and 1 to 2% too small with Dy to Tm, against 0.5% too large with Y, La or Lu."], "structure": {"cell": {"a": 31.915, "b": 5.62, "c": 3.903}, "sites": [["Er", "4c", 0.168, 0.25, 0.2407], ["Bi", "4c", 0.0274, 0.25, 0.7724], ["W", "4c", 0.2936, 0.25, 0.2978], ["W", "4c", 0.4197, 0.25, 0.7887], ["O", "4c", 0.2385, 0.25, 0.2344], ["O", "4c", 0.2975, 0.25, 0.7561], ["O", "4c", 0.4259, 0.25, 0.2514], ["O", "8d", 0.0295, 0.5197, 0.2434], ["O", "8d", 0.1146, 0.5006, 0.2413], ["O", "8d", 0.1789, 0.0297, 0.7374]], "relaxed_in": "PBEsol", "starting_structure": "a calculated one from the Materials Project", "before_relaxation": {"space_group": "Pnma", "cell": {"a": 32.713, "b": 5.749, "c": 3.916}, "sites": [["Er", "4c", 0.1672, 0.25, 0.2399], ["Bi", "4c", 0.0267, 0.25, 0.7732], ["W", "4c", 0.2934, 0.25, 0.2684], ["W", "4c", 0.42, 0.25, 0.7629], ["O", "4c", 0.2382, 0.25, 0.2359], ["O", "4c", 0.2977, 0.25, 0.7479], ["O", "4c", 0.4267, 0.25, 0.2486], ["O", "8d", 0.0294, 0.5198, 0.2442], ["O", "8d", 0.1143, 0.5002, 0.2429], ["O", "8d", 0.1787, 0.0309, 0.7379]]}}, "values": {"volume_Å3_per_atom": 13.46, "density_g_per_cm3": 8.42, "formation_energy_eV_per_atom": -2.381, "band_gap_eV": 2.68, "least_direct_gap_eV": 2.99, "magnetic_order_without_4f_moments": "none"}, "notes_on_the_results": {"notes": ["Relaxed ErBiW₂O₉: space group Pnma, 52 atoms in the primitive cell, 13.46 Å³ per atom, 8.42 g/cm³", "Neighbours: Er has 7 O at 2.21 to 2.35 Å [2 more O at 3.02 Å]. Bi has 6 O (2 at 2.23, 2 at 2.38 and 2 at 2.56 Å). W1 has 5 O (4 at 1.78 to 1.82 and 1 at 2.12 Å) [WO₅ trigonal bipyramid]. W2 has 6 O (3 at 1.79 to 1.82 and 3 at 2.08 to 2.11 Å) [WO₆ octahedron, uneven bonds, angles 77 to 103°]. O1 and O5 have 1 W at 1.78 to 1.79 Å and 1 Er at 2.21 to 2.25 Å. O2 and O3 have 2 W (1 at 1.79 to 1.82 and 1 at 2.11 to 2.12 Å) (168 to 173° apart). O4 has 1 W at 2.08 Å and 3 Bi (1 at 2.23, 1 at 2.38 and 1 at 2.56 Å). O6 has 1 W at 1.82 Å and 2 Er at 2.33 and 2.35 Å. The shortest Bi–W distance is 3.45 Å, Er–W 3.52 Å, Bi–Bi 3.76 Å, Er–Er 3.90 Å and W–W 3.90 Å.", "Formation energy: −2.381 eV per atom, from hcp Er (space group P6_3/mmc), rhombohedral Bi (space group R-3m), bcc W (space group Im-3m) and O₂ molecules.", "Magnetism: no moments survive from a start with parallel spins. Er's 4f moment is left out, since its 4f electrons are held in the core.", "Band gap (PBEsol): 2.68 eV, indirect, from the zone-boundary point k = (0, 0.5, 0.5) to Γ. The least direct gap is 2.99 eV, at a point near k = (0, 0.23, 0). Spin–orbit coupling, which is left out, may narrow this gap. In our tests on 266 insulators with bismuth, pooled over methods from PBE and r²SCAN to hybrids and G₀W₀, it took 0.45 eV off the gap in the median, and up to 1.7. Here k is in the reciprocal axes of the conventional cell."]}, "run_times": {"this_calculation": ["The learned potential PET-OMat, first guess at the structure, which DFT may not use (52 atoms): 13 s on 4 vCPUs (AMD EPYC).", "Our DFT code, PBEsol single point, 2 runs (52 atoms): 25 s (60 k-points) and 28 s (20 k-points, spin-polarised) on 16 vCPUs (AMD EPYC).", "Our DFT code, PBEsol relaxation (52 atoms, 20 k-points, 18 steps): 2.8 min on 16 vCPUs (AMD EPYC).", "Our DFT code, PBEsol single point with band energies, 3 runs (52 atoms, 20 k-points): from 48 s (bands at 10 k-points) to 55 s (bands at 33 k-points) on 16 vCPUs (AMD EPYC), summing to 2.6 min.", "Together these used 1.7 vCPU-hours."]}}